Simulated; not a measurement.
{"formula": "TeO2", "space_group": "C2/c", "property": "point defect", "of": {"defect": "Al on Te's site"}, "method": {"name": "r²SCAN+rVV10 supercell at one k-point, searched from several starting structures in PBEsol, corrected for its size, and set against HSE06's band edges", "program": "VASP 6.6.1, with our DFT code for the band edges and the permittivity, and pydefect 0.10.1 for the correction", "known_error": "Twenty-four acceptors' levels were 0.26 eV from measured ones on average, and mostly too deep, and localised holes were up to 0.8 eV too deep; formation energies were 0.5 eV off for Schottky and Frenkel pairs, nearly all in halides, and a like calculation of neutral oxygen vacancies was 0.8 eV off."}, "notes": ["Charges from −1 to −3 were calculated, in a supercell of 48 atoms whose images lie 9.5 Å apart. There, at one mean-value k-point, away from Γ, VASP relaxed seven defect structures with PBEsol, and then, with r²SCAN+rVV10, the best at each charge that the defect held. A relaxation stops, often at its first step in the second functional, once it is predicted to gain under 4 meV more in the first or 8 meV in the second, and that gain is counted. One that runs out of steps may have up to 50 meV left. The size correction (after Kumagai and Oba) uses a static permittivity of 5 to 21 by axis.", "O₂ is taken as no richer than at 1000 K and 1 bar, and all else is at 0 K.", "The remaining notes are on the crystal's structure and ground state.", "The gap in r²SCAN+rVV10 is typically 20 to 30% too narrow, by our tests."], "caution": "Some of these results are doubtful; see the notes after them.", "values": {"host_band_gap_eV": 3.77, "stable_charges": [0, -1], "further_charges_may_be_stable": true, "transition_levels": [{"charges": "0/-1", "above_valence_band_eV": 0.34, "below_conduction_band_eV": 3.43, "kind": "hole localised at the defect"}], "formation_energy_with_fermi_level_at_valence_band_top_eV": {"0": 3.98, "-1": 4.33}, "formation_energy_with_fermi_level_in_mid_gap_eV": 2.44, "growth_for_these_energies": {"favours_the_defect": "most", "chemical_potentials_from_elements_at_0_K_eV": {"Al": -6.04, "Te": 0.0}, "in_equilibrium_with": ["solid Al₂TeO₆ (structure by analogy)"]}, "unpaired_electrons": {"0": 1, "-1": 0}, "capture_of_a_carrier": {"charge_before": 0, "captures": "electron", "zero_phonon_line_eV": 3.43, "relaxation_energy_eV": 1.48, "mean_phonon_energy_meV": 60, "huang_rhys_factor": 24.5, "classical_barrier_to_nonradiative_capture_eV": 0.64, "emission_peak_if_radiative_eV": 1.95, "emission_width_at_300_K_eV": 0.77}}, "structure": {"cell": {"a": 7.236, "b": 4.925, "c": 5.256, "beta": 101}, "sites": [["Te", "4e", 0, 0.1785, 0.25], ["O", "8f", 0.1559, 0.0791, 0.6155]], "relaxed_in": "r²SCAN+rVV10", "starting_structure": "a calculated one from the Alexandria database"}, "ground_state": {"method": "r²SCAN+rVV10", "program": "our DFT code", "energy_above_hull_meV_per_atom": 11, "magnetic_order": "none"}, "notes_on_the_results": {"notes": ["Aligned by the mean electrostatic potential, HSE06's valence-band top lies 0.49 eV below r²SCAN+rVV10's, and its conduction-band bottom 0.29 eV above r²SCAN+rVV10's, whose gap is 2.99 eV with the supercell's settings. These values leave out spin–orbit coupling, which narrows the ground state's gap by 0.05 eV. Unless it is said below, a deep level stays put while those edges move, so its depth changes by that edge's shift.", "At the level (0/−1) the hole is localised on a pair of O that were 2.45 Å apart. Its energy is taken from the orbital that it empties, in the distorted cell with that orbital filled, since r²SCAN would spread it out, and moves with the valence-band top from r²SCAN to HSE06. It isn't known whether the defect can turn positive, since no starting structure put a second hole into the first one's distortion.", "At a charge of −1, it has 4 O at 1.77 to 1.83 Å, where Te had 4 O at 1.92 to 2.09 Å, and lies 0.6 Å off the site. At a charge of 0 the defect has the localised hole. It is shared by two O, which close from 2.45 to 2.17 Å and hold 49% and 38% of its orbital.", "At a charge of 0 the defect can capture an electron from the conduction-band bottom, which frees 3.43 eV. The atoms then move, by 4.5 amu^½ Å in mass-weighted distance, and give 1.48 eV to phonons, so the emission peaks at 1.95 eV. Of that relaxation, 0.33 eV is the correction for the cell's size, mostly for the ions' polarisation beyond it. The motion and its forces are only those within the cell. By the forces that set off that motion, the phonons' mean energy is 60 meV, and so the Huang–Rhys factor is 25. That makes the band 0.70 eV wide at half its height in the cold, and 0.77 eV at 300 K. The two states' parabolas cross 0.64 eV up, which is the classical barrier to capture without light. Any error in HSE06's gap passes into these energies. Stiff modes rule the phonons' mean energy, so the Huang–Rhys factor is a lower bound. The electron is taken from its band's edge, though by this method it first traps itself in this crystal, by 0.29 eV, which would lower the zero-phonon line by as much. In our tests in GaN, this method's emission peaks were 0.15 to 0.9 eV too low.", "No run was made at a positive charge, since the search stops where PBEsol shows no level of the defect's own for more holes, so such a state isn't ruled out.", "Only the nearest neighbours are listed, so longer bonds may be left out. HSE06 often makes so wide a gap too narrow, by a few tenths of an eV or, in the widest, by over 2 eV, so levels may lie further from one edge or both than is given, and one just inside the true gap may be missed. The edges' error also passes into the formation energies of charged states, and of those with a shallow or localised carrier.", "The remaining notes are on the crystal's structure and ground state.", "The crystal lies 11 meV per atom above another structure of this formula, a measured one (COD 1530871) in space group P4_32_12, whose strongest bonds, judged by their lengths, form a three-dimensional network."]}, "run_times": {"this_property": ["Our DFT code, r²SCAN single point, 2 runs (6 atoms): 4 s (128 k-points) and 5 s (400 k-points) on 4 vCPUs (AMD EPYC).", "Our DFT code, r²SCAN single point with band energies, 3 runs (6 atoms, 128 k-points): from 5 s (bands at 58 k-points) to 10 s (bands at 180 k-points) on 4 vCPUs (AMD EPYC), summing to 20 s.", "Our DFT code, HSE06 single point with band energies (6 atoms, 75 k-points, bands at 4 k-points): 20 s on 16 vCPUs (AMD EPYC).", "Our DFT code, r²SCAN single point with band energies (6 atoms, 192 k-points, bands at 4 k-points): 8 s on 4 vCPUs (AMD EPYC).", "Our DFT code, r²SCAN DFPT Γ-point phonons, permittivity and Born charges with their ground state (6 atoms, 128 k-points, further k-points of its own for the field's response): 16 s on 16 vCPUs (AMD EPYC).", "pydefect, finite-size charge corrections, 15 runs: 2 to 3 s each on 4 vCPUs (AMD EPYC), summing to 41 s.", "Its runs, timed or not, include those on the perfect crystal, and any on an element, but not those behind its hull of competing phases."]}}